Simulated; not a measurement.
{"material": "SrZrO₃/BiSc₀.₂₅Y₀.₇₅O₃ on Ca₀.₅Pb₀.₅ZrO₃(001)", "family": "junctions of perovskite oxides", "design": {"substrate": "Ca0.5Pb0.5ZrO3", "face": "001", "first": "SrZrO3", "second": "BiSc0.25Y0.75O3"}, "junction": "SrZrO₃/BiSc₀.₂₅Y₀.₇₅O₃ on Ca₀.₅Pb₀.₅ZrO₃(001)", "structure": "perovskite", "substrate": "Ca₀.₅Pb₀.₅ZrO₃", "face": "(001)", "method": {"program": "dft", "version": "0.2.0 for most permittivities and relaxations of superlattices", "settings": "PAW at 520 eV. Each layer is relaxed in r²SCAN as a strained bulk crystal. Its band edges are those of a dielectric-dependent hybrid, which is PBE0 with its share of exact exchange set once to the inverse of the layer's electronic permittivity in r²SCAN. r²SCAN adds the shifts from a finer k-mesh and from spin–orbit coupling. The potentials at the atoms of an r²SCAN superlattice line up the two layers, whose middles are held while the interfaces relax, and the barriers are the mean of its two interfaces'."}, "check_against_measurements": {"summary": "The barrier for holes was compared with five measured junctions (Schafranek et al., 2011; Treske et al., 2015; Baniecki et al., 2017; Kim et al., 2019; Hoffmann et al., 2026), which are too few for a verdict. Two of the five are photoemission values that their authors think 0.3 and 0.4 eV too small, and two more junctions were left out since laboratories disagree. Its mean error was 0.58 eV in a value, more than the measured values' mean size of 0.34 eV, and 0.43 eV in a change between two junctions, which beats predicting no change (0.73 eV) only through one of the five. Two barriers calculated as 1.1 eV were measured as 0.16 and 0.30 eV, and one calculated as −0.54 eV as 0.15 eV. HSE06, which hadn't been chosen beforehand, did better on the same five, with 0.37 eV in a value and 0.16 eV in a change. The barrier for electrons did worse than predicting no change, with a mean error of 1.2 eV on six junctions, whose values were derived from valence offsets and gaps, or from tunnelling fits that their authors call underestimates (Kim et al., 2017 and 2019; Cho et al., 2021). Alloys and the gaps are unchecked.", "properties": {"barrier for holes": {"bar": "missed, with too few cases, an error in a change of 0.43 eV, against a bar of 0.35 and 0.73 for predicting no change, and an error in a value of 0.58 eV, against a bar of 0.17", "least_change_taken_as_resolved": "0.75 eV"}}, "failed": {"barrier for electrons": "an error in a change of 0.83 eV, against a bar of 0.13 and 0.27 for predicting no change"}}, "warnings": "An alloy is one small ordered cell, the interfaces are undoped, and the atoms don't vibrate. Whether a layer could be grown, or would relax its strain, separate or take another structure, is untested. Each bulk layer keeps a centre of inversion, so a ferroelectric is calculated unpolarised. The superlattice's free planes can polarise. In five junctions with a titanate, barring their moves in the plane changed the r²SCAN line-up by up to 0.05 eV. Relaxed in the DFT code's r²SCAN, eleven alloys' lattice constants lay from 0.1% below to 0.8% above the interpolated ones, so an alloy's strains can be out by that much. Two B cations in equal amounts are in rock-salt order, whose gap may be far from a random alloy's. The layers share an AO plane at one interface and a BO₂ plane at the other, and the barriers are the mean of the two. Those planes leave no charge even where the cations' valences differ, so any electron gas is left out.", "definitions": "The barrier for electrons is the second layer's conduction edge less the first's, and that for holes is the first's valence edge less the second's. Of the four methods, the last is the result, and the only one that the check against measurements speaks of. The substrate only sets the lattice in the plane. Strain is positive under tension, against a lattice that in an alloy is interpolated linearly between calculated ones.", "barriers_from_the_first_layer_into_the_second_eV": {"r²SCAN": {"electrons": -0.188, "holes": -0.92}, "HSE06": {"electrons": -0.301, "holes": -1.217}, "dielectric-dependent hybrid": {"electrons": -0.453, "holes": -1.439}, "that hybrid with spin–orbit coupling": {"electrons": -0.916, "holes": -1.414}}, "calculated_alignment": "straddling (type I)", "layers": [{"material": "SrZrO₃", "is_an_ordered_model_of_an_alloy": false, "strains_along_the_cell_vectors_in_the_plane_percent": [-0.93, -0.93], "principal_strains_in_the_plane_percent": [-0.93, -0.93], "strain_along_the_growth_percent": 0.57, "mean_bonds_A": {"Zr–O": 2.094}, "mean_B_O_B_angles_degrees": {"in the plane": 154.9, "across the plane": 157.0}, "electronic_permittivity_r2scan": 4.25, "share_of_exact_exchange": 0.235, "orbitals_of_the_edges_r2scan": {"valence": {"O 2p": 0.978, "Sr 5s": 0.009}, "conduction": {"O 2p": 0.026, "Zr 4d": 0.974}}, "gap_eV": {"r²SCAN": 4.28, "HSE06": 5.298, "dielectric-dependent hybrid": 5.919, "that hybrid with spin–orbit coupling": 5.912}, "structure_before_relaxing_A": {"symbols": ["O", "O", "O", "O", "O", "O", "O", "O", "O", "O", "O", "O", "Zr", "Zr", "Zr", "Zr", "Sr", "Sr", "Sr", "Sr"], "cell": [[5.758, 0.0, 0.0], [0.0, 5.758, 0.0], [0.0, 0.0, 8.266167]], "positions": [[1.29555, 1.58345, -0.206639], [4.17455, 1.29555, 0.206639], [1.58345, 4.46245, -0.206639], [4.46245, 4.17455, 0.206639], [0.287921, 0.0, 2.066542], [2.591079, 2.879, 2.066542], [1.29555, 1.58345, 4.339723], [4.17455, 1.29555, 3.926444], [1.58345, 4.46245, 4.339723], [4.46245, 4.17455, 3.926444], [-0.287921, 0.0, 6.199625], [3.166921, 2.879, 6.199625], [0.0, 0.0, 0.0], [2.879, 2.879, 0.0], [0.0, 0.0, 4.133084], [2.879, 2.879, 4.133084], [2.879, 0.0, 2.066542], [0.0, 2.879, 2.066542], [2.879, 0.0, 6.199625], [0.0, 2.879, 6.199625]]}, "structure_after_relaxing_A": {"symbols": ["O", "O", "O", "O", "O", "O", "O", "O", "O", "O", "O", "O", "Zr", "Zr", "Zr", "Zr", "Sr", "Sr", "Sr", "Sr"], "cell": [[5.758, 0.0, 0.0], [0.0, 5.758, 0.0], [0.0, 0.0, 8.267091]], "positions": [[1.207002, 1.672621, 7.955374], [4.086002, 1.206379, 0.311716], [1.671998, 4.551621, 7.955374], [4.550998, 4.085379, 0.311716], [0.409171, 0.100003, 2.066773], [2.469829, 2.979003, 2.066773], [1.207002, 1.672621, 4.445262], [4.086002, 1.206379, 3.821829], [1.671998, 4.551621, 4.445262], [4.550998, 4.085379, 3.821829], [5.348829, -0.100003, 6.200318], [3.288171, 2.778997, 6.200318], [0.0, 0.0, 0.0], [2.879, 2.879, 0.0], [0.0, 0.0, 4.133545], [2.879, 2.879, 4.133545], [2.910178, -0.170375, 2.066773], [-0.031178, 2.708625, 2.066773], [2.847822, 0.170375, 6.200318], [0.031178, 3.049375, 6.200318]]}}, {"material": "BiSc₀.₂₅Y₀.₇₅O₃", "is_an_ordered_model_of_an_alloy": true, "strains_along_the_cell_vectors_in_the_plane_percent": [-2.46, -2.46], "principal_strains_in_the_plane_percent": [-2.46, -2.46], "strain_along_the_growth_percent": 2.42, "mean_bonds_A": {"Sc–O": 2.138, "Y–O": 2.257}, "mean_B_O_B_angles_degrees": {"in the plane": 136.0, "across the plane": 138.2}, "electronic_permittivity_r2scan": 5.45, "share_of_exact_exchange": 0.183, "orbitals_of_the_edges_r2scan": {"valence": {"O 2p": 0.782, "Bi 6s": 0.198, "Bi 6p": 0.015}, "conduction": {"O 2s": 0.136, "O 2p": 0.137, "Sc 3d": 0.063, "Y 4s": 0.006, "Y 5s": 0.027, "Y 4d": 0.119, "Bi 6p": 0.508}}, "gap_eV": {"r²SCAN": 3.172, "HSE06": 3.78, "dielectric-dependent hybrid": 4.027, "that hybrid with spin–orbit coupling": 3.583}, "structure_before_relaxing_A": {"symbols": ["O", "O", "O", "O", "O", "O", "O", "O", "O", "O", "O", "O", "Sc", "Y", "Y", "Y", "Bi", "Bi", "Bi", "Bi"], "cell": [[5.758, 0.0, 0.0], [0.0, 5.758, 0.0], [0.0, 0.0, 8.473505]], "positions": [[1.29555, 1.58345, -0.21184], [4.17455, 1.29555, 0.21184], [1.58345, 4.46245, -0.21184], [4.46245, 4.17455, 0.21184], [0.287896, 0.0, 2.118376], [2.591104, 2.879, 2.118376], [1.29555, 1.58345, 4.448593], [4.17455, 1.29555, 4.024912], [1.58345, 4.46245, 4.448593], [4.46245, 4.17455, 4.024912], [-0.287896, 0.0, 6.355129], [3.166896, 2.879, 6.355129], [0.0, 0.0, 0.0], [2.879, 2.879, 0.0], [0.0, 0.0, 4.236753], [2.879, 2.879, 4.236753], [2.879, 0.0, 2.118376], [0.0, 2.879, 2.118376], [2.879, 0.0, 6.355129], [0.0, 2.879, 6.355129]]}, "structure_after_relaxing_A": {"symbols": ["O", "O", "O", "O", "O", "O", "O", "O", "O", "O", "O", "O", "Sc", "Y", "Y", "Y", "Bi", "Bi", "Bi", "Bi"], "cell": [[5.758, 0.0, 0.0], [0.0, 5.758, 0.0], [-0.002263, -0.033368, 8.550223]], "positions": [[0.9552, 1.746968, 8.054064], [3.974426, 1.018408, 0.535871], [1.78131, 4.706225, 8.014352], [4.800536, 3.977664, 0.496158], [0.772703, 0.224983, 2.058596], [2.083698, 3.091149, 2.129294], [0.996488, 1.833536, 4.916702], [3.862035, 0.995512, 3.646612], [1.893702, 4.72912, 4.90361], [4.759248, 3.891096, 3.633521], [4.983034, -0.258351, 6.491627], [3.672038, 2.633483, 6.420928], [-0.0, 0.0, -0.0], [2.879, 2.879, 0.0], [-0.001132, -0.016684, 4.275111], [2.877868, 2.862316, 4.275111], [2.94947, -0.20762, 2.074088], [-0.063777, 2.65815, 2.053924], [2.806267, 0.174252, 6.476135], [0.061514, 3.066483, 6.496299]]}}], "superlattice": {"thicknesses_A": {"BiSc₀.₂₅Y₀.₇₅O₃": 23.5, "SrZrO₃": 26.9}, "atoms_held": [1, 3, 6, 8, 11, 14, 17, 20, 23, 26, 29, 31, 34, 36, 39, 42, 45, 48, 51, 53, 56, 59, 63, 66, 70, 73, 76, 79, 82, 85, 89, 92, 95, 98, 102, 105, 108, 111, 115, 118], "structure_before_relaxing_A": {"symbols": ["O", "O", "O", "O", "O", "O", "O", "O", "O", "O", "O", "O", "O", "O", "O", "O", "O", "O", "O", "O", "O", "O", "O", "O", "O", "O", "O", "O", "O", "O", "O", "O", "O", "Sc", "Sc", "Sc", "Y", "Y", "Y", "Y", "Y", "Y", "Y", "Y", "Bi", "Bi", "Bi", "Bi", "Bi", "Bi", "Bi", "Bi", "Bi", "Bi", "Bi", "O", "O", "O", "O", "O", "O", "O", "O", "O", "O", "O", "O", "O", "O", "O", "O", "O", "O", "O", "O", "O", "O", "O", "O", "O", "O", "O", "O", "O", "O", "O", "O", "O", "O", "O", "O", "O", "O", "O", "Zr", "Zr", "Zr", "Zr", "Zr", "Zr", "Zr", "Zr", "Zr", "Zr", "Zr", "Zr", "Zr", "Sr", "Sr", "Sr", "Sr", "Sr", "Sr", "Sr", "Sr", "Sr", "Sr", "Sr", "Sr", "Sr"], "cell": [[5.758, 0.0, 0.0], [0.0, 5.758, 0.0], [-0.006223, -0.091762, 50.381159]], "positions": [[0.95124, 1.688574, 49.885], [0.9552, 1.746968, 8.054064], [0.952937, 1.7136, 16.604287], [3.972163, 0.98504, 9.086094], [3.9699, 0.951672, 17.636317], [1.77735, 4.647831, 49.845288], [1.78131, 4.706225, 8.014352], [1.779047, 4.672857, 16.564575], [4.798273, 3.944296, 9.046381], [4.79601, 3.910928, 17.596604], [0.772703, 0.224983, 2.058596], [0.77044, 0.191615, 10.608819], [0.768177, 0.158247, 19.159042], [2.083698, 3.091149, 2.129294], [2.081435, 3.057781, 10.679517], [2.079172, 3.024413, 19.22974], [0.996488, 1.833536, 4.916702], [0.994225, 1.800168, 13.466925], [0.991962, 1.7668, 22.017148], [3.862035, 0.995512, 3.646612], [3.859772, 0.962144, 12.196835], [3.857509, 0.928776, 20.747058], [1.893702, 4.72912, 4.90361], [1.891439, 4.695752, 13.453833], [1.889176, 4.662384, 22.004056], [4.759248, 3.891096, 3.633521], [4.756985, 3.857728, 12.183744], [4.754722, 3.82436, 20.733967], [4.983034, 5.499649, 6.491627], [4.980771, 5.466281, 15.04185], [3.672038, 2.633483, 6.420928], [3.669775, 2.600115, 14.971151], [3.667512, 2.566747, 23.521374], [0.0, -0.0, 0.0], [5.755737, 5.724632, 8.550223], [5.753474, 5.691264, 17.100446], [2.876737, 2.845632, 8.550223], [2.874474, 2.812264, 17.100446], [5.756868, 5.741316, 4.275111], [5.754605, 5.707948, 12.825334], [5.752342, 5.67458, 21.375557], [2.877868, 2.862316, 4.275111], [2.875605, 2.828948, 12.825334], [2.873342, 2.79558, 21.375557], [2.94947, 5.55038, 2.074088], [2.947207, 5.517012, 10.624311], [2.944944, 5.483644, 19.174534], [5.694223, 2.65815, 2.053924], [5.69196, 2.624782, 10.604147], [5.689697, 2.591414, 19.15437], [2.806267, 0.174252, 6.476135], [2.804004, 0.140884, 15.026358], [0.061514, 3.066483, 6.496299], [0.059251, 3.033115, 15.046522], [0.056988, 2.999747, 23.596745], [1.200779, 1.580859, 25.268169], [1.200779, 1.580859, 33.53526], [1.200779, 1.580859, 41.802351], [4.079779, 1.114617, 25.891602], [4.079779, 1.114617, 34.158693], [4.079779, 1.114617, 42.425784], [4.086002, 1.206379, 0.311716], [1.665775, 4.459859, 25.268169], [1.665775, 4.459859, 33.53526], [1.665775, 4.459859, 41.802351], [4.544775, 3.993617, 25.891602], [4.544775, 3.993617, 34.158693], [4.544775, 3.993617, 42.425784], [4.550998, 4.085379, 0.311716], [0.402948, 0.008241, 27.646659], [0.402948, 0.008241, 35.91375], [0.402948, 0.008241, 44.180841], [2.463606, 2.887241, 27.646659], [2.463606, 2.887241, 35.91375], [2.463606, 2.887241, 44.180841], [1.200779, 1.580859, 30.025148], [1.200779, 1.580859, 38.292239], [1.200779, 1.580859, 46.55933], [4.079779, 1.114617, 29.401715], [4.079779, 1.114617, 37.668806], [4.079779, 1.114617, 45.935897], [1.665775, 4.459859, 30.025148], [1.665775, 4.459859, 38.292239], [1.665775, 4.459859, 46.55933], [4.544775, 3.993617, 29.401715], [4.544775, 3.993617, 37.668806], [4.544775, 3.993617, 45.935897], [5.342606, 5.566235, 23.513113], [5.342606, 5.566235, 31.780204], [5.342606, 5.566235, 40.047295], [5.342606, 5.566235, 48.314386], [3.281948, 2.687235, 31.780204], [3.281948, 2.687235, 40.047295], [3.281948, 2.687235, 48.314386], [5.751777, 5.666238, 25.579886], [5.751777, 5.666238, 33.846977], [5.751777, 5.666238, 42.114068], [2.872777, 2.787238, 25.579886], [2.872777, 2.787238, 33.846977], [2.872777, 2.787238, 42.114068], [2.879, 2.879, 0.0], [5.751777, 5.666238, 29.713431], [5.751777, 5.666238, 37.980522], [5.751777, 5.666238, 46.247613], [2.872777, 2.787238, 29.713431], [2.872777, 2.787238, 37.980522], [2.872777, 2.787238, 46.247613], [2.903955, 5.495863, 27.646659], [2.903955, 5.495863, 35.91375], [2.903955, 5.495863, 44.180841], [5.720599, 2.616863, 27.646659], [5.720599, 2.616863, 35.91375], [5.720599, 2.616863, 44.180841], [2.841599, 0.078613, 23.513113], [2.841599, 0.078613, 31.780204], [2.841599, 0.078613, 40.047295], [2.841599, 0.078613, 48.314386], [0.024955, 2.957613, 31.780204], [0.024955, 2.957613, 40.047295], [0.024955, 2.957613, 48.314386]]}, "structure_after_relaxing_A": {"symbols": ["O", "O", "O", "O", "O", "O", "O", "O", "O", "O", "O", "O", "O", "O", "O", "O", "O", "O", "O", "O", "O", "O", "O", "O", "O", "O", "O", "O", "O", "O", "O", "O", "O", "Sc", "Sc", "Sc", "Y", "Y", "Y", "Y", "Y", "Y", "Y", "Y", "Bi", "Bi", "Bi", "Bi", "Bi", "Bi", "Bi", "Bi", "Bi", "Bi", "Bi", "O", "O", "O", "O", "O", "O", "O", "O", "O", "O", "O", "O", "O", "O", "O", "O", "O", "O", "O", "O", "O", "O", "O", "O", "O", "O", "O", "O", "O", "O", "O", "O", "O", "O", "O", "O", "O", "O", "O", "Zr", "Zr", "Zr", "Zr", "Zr", "Zr", "Zr", "Zr", "Zr", "Zr", "Zr", "Zr", "Zr", "Sr", "Sr", "Sr", "Sr", "Sr", "Sr", "Sr", "Sr", "Sr", "Sr", "Sr", "Sr", "Sr"], "cell": [[5.758, 0.0, 0.0], [0.0, 5.758, 0.0], [-0.006223, -0.091762, 50.381159]], "positions": [[1.171774, 1.614062, 50.031928], [0.9552, 1.746968, 8.054064], [0.957156, 1.708424, 16.602518], [3.972163, 0.98504, 9.086094], [3.974422, 0.955523, 17.650512], [1.716589, 4.4912, 50.036547], [1.78131, 4.706225, 8.014352], [1.780698, 4.670263, 16.561005], [4.798273, 3.944296, 9.046381], [4.813014, 3.893608, 17.582729], [0.742778, 0.232224, 2.090801], [0.77044, 0.191615, 10.608819], [0.746694, 0.134587, 19.145661], [2.162725, 3.060386, 2.063754], [2.081435, 3.057781, 10.679517], [2.070411, 3.023045, 19.214859], [1.030431, 1.816479, 4.917127], [0.994225, 1.800168, 13.466925], [1.029806, 1.658968, 22.037065], [3.903227, 1.016015, 3.567435], [3.859772, 0.962144, 12.196835], [3.671338, 0.785539, 20.893875], [1.916203, 4.72822, 4.877379], [1.891439, 4.695752, 13.453833], [1.535761, 4.37344, 22.107656], [4.797236, 3.863306, 3.60494], [4.756985, 3.857728, 12.183744], [4.704727, 3.779577, 20.712426], [4.981259, 5.49664, 6.487179], [4.980771, 5.466281, 15.04185], [3.681567, 2.623024, 6.406084], [3.669775, 2.600115, 14.971151], [3.513882, 2.641023, 23.567756], [0.054627, -0.002942, -0.016403], [5.755737, 5.724632, 8.550223], [5.747923, 5.691711, 17.096743], [2.876737, 2.845632, 8.550223], [2.878121, 2.808702, 17.092883], [5.754538, 5.73462, 4.265208], [5.754605, 5.707948, 12.825334], [5.700082, 5.663811, 21.371116], [2.900252, 2.861882, 4.242916], [2.875605, 2.828948, 12.825334], [2.843817, 2.786873, 21.397848], [2.928732, 5.59347, 1.990201], [2.947207, 5.517012, 10.624311], [2.908962, 5.468647, 19.163511], [5.69163, 2.661753, 1.981701], [5.69196, 2.624782, 10.604147], [5.695074, 2.599123, 19.142121], [2.801482, 0.171759, 6.466506], [2.804004, 0.140884, 15.026358], [0.071709, 3.054587, 6.478493], [0.059251, 3.033115, 15.046522], [0.178482, 3.054101, 23.503658], [1.203278, 1.594908, 25.178254], [1.200779, 1.580859, 33.53526], [1.197285, 1.586723, 41.814407], [4.082041, 1.145276, 25.99641], [4.079779, 1.114617, 34.158693], [4.074619, 1.117134, 42.430919], [3.97754, 1.125529, 0.448263], [1.619402, 4.431762, 25.262761], [1.665775, 4.459859, 33.53526], [1.666913, 4.465618, 41.814992], [4.487272, 4.058052, 26.052659], [4.544775, 3.993617, 34.158693], [4.543814, 3.994595, 42.431381], [4.648648, 3.97734, 0.416886], [0.426424, 0.044168, 27.651833], [0.402948, 0.008241, 35.91375], [0.389069, 0.01314, 44.197282], [2.441405, 2.868558, 27.656436], [2.463606, 2.887241, 35.91375], [2.46762, 2.890057, 44.194723], [1.204885, 1.582548, 30.046528], [1.200779, 1.580859, 38.292239], [1.201816, 1.589656, 46.576385], [4.087097, 1.123314, 29.422595], [4.079779, 1.114617, 37.668806], [4.071096, 1.122712, 45.957636], [1.667266, 4.463083, 30.025701], [1.665775, 4.459859, 38.292239], [1.660684, 4.463167, 46.574862], [4.539861, 4.004218, 29.409649], [4.544775, 3.993617, 37.668806], [4.539968, 3.998886, 45.958419], [5.156696, 5.460865, 23.586885], [5.345434, 5.565173, 31.784427], [5.342606, 5.566235, 40.047295], [5.32584, 5.563189, 48.344693], [3.282649, 2.692468, 31.785973], [3.281948, 2.687235, 40.047295], [3.295014, 2.683244, 48.353311], [5.693425, 5.682008, 25.576353], [5.751777, 5.666238, 33.846977], [5.749064, 5.669792, 42.125591], [2.931663, 2.811174, 25.594701], [2.872777, 2.787238, 33.846977], [2.872739, 2.791242, 42.113576], [2.805813, 2.890242, -0.016627], [5.756954, 5.670922, 29.713271], [5.751777, 5.666238, 37.980522], [5.740497, 5.679804, 46.289729], [2.871279, 2.786896, 29.718008], [2.872777, 2.787238, 37.980522], [2.867179, 2.799293, 46.250162], [2.898571, 5.496486, 27.695584], [2.903955, 5.495863, 35.91375], [2.895869, 5.507612, 44.189693], [5.727993, 2.621578, 27.681557], [5.720599, 2.616863, 35.91375], [5.717543, 2.624166, 44.192015], [2.752352, 0.143341, 23.551589], [2.844741, 0.079585, 31.784062], [2.841599, 0.078613, 40.047295], [2.839371, 0.102047, 48.306769], [0.022853, 2.960918, 31.786232], [0.024955, 2.957613, 40.047295], [0.015868, 2.995029, 48.315447]]}}, "run_times": ["r²SCAN relaxation of a strained layer in the DFT code, 4 runs (20 atoms): 28 to 106 s each on 16 vCPUs (AMD EPYC, Intel Xeon).", "r²SCAN bands and permittivity of a strained layer in the DFT code, 2 runs (20 atoms): 57 to 150 s each on 16 vCPUs (AMD EPYC).", "r²SCAN, HSE06, dielectric-dependent hybrid and spin–orbit levels of a strained layer in the DFT code, 2 runs (20 atoms): 119 to 216 s each on 16 vCPUs (AMD EPYC).", "r²SCAN relaxation of the superlattice (120 atoms): 357 s on 16 vCPUs (Intel Xeon)."]}